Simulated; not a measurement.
{"formula": "ZrNb2Co9", "space_group": "R-3m", "property": "orbital make-up of the electronic states", "method": {"name": "r²SCAN, with Löwdin's projections of the states", "program": "our DFT code", "known_error": "In our tests on 61 crystals, our DFT code and VASP agreed within 0.05 eV on a centre and 1 point on a share nine times in ten, but another choice of orbitals often changes a share by 10 to 60% of itself, and typically moves a centre by 0.1 eV, or by 0.3 for an early metal's d and 0.7 for a metal's p."}, "notes": ["Our DFT code projects the states on free atoms' orbitals, made orthogonal by Löwdin's method, and our own script averages over energy, so counts and shares are approximate.", "A shell's centre is the mean energy of the middle 80% of its filled states, over all its element's atoms, and its marks are the means around their 10% and 90% points. Its count includes its share of the bonds, so a formally empty shell has one too.", "Energies are from the Fermi level, and states are counted down to −12 eV, or −17 for Zr 4d and Nb 4d. A shell may have gaps between its marks, so its centre is a mean and needn't be a level. Weight in a distant band can pull a mark far out, and the centre too.", "Densities of states are of both spins, and are converged to about 5%, except beside narrow peaks and in dips. Those at the Fermi level are averaged over about 0.1 eV, so beside a steep edge they take in its tail.", "The rest of the states lies in shells that aren't named, such as most elements' outer s, or in no orbital, as between the atoms. Most metals' empty p shells aren't projected on, so their neighbours' counts and shares take in part of that weight.", "The remaining notes are on the crystal's structure and ground state.", "r²SCAN puts the magnetic metals Cr, Fe and Co too low in energy beside many of their compounds, so one that has been made can seem unstable, most of all where that element is among its competing phases.", "r²SCAN can give a metal moments that are too large, or that the real one lacks, and can choose the wrong order."], "structure": {"cell": {"a": 4.771, "c": 23.472}, "sites": [["Zr", "3a", 0, 0, 0], ["Nb", "6c", 0, 0, 0.1437], ["Co", "3b", 0, 0, 0.5], ["Co", "6c", 0, 0, 0.3338], ["Co", "18h", 0.1655, 0.8345, 0.2491]], "relaxed_in": "r²SCAN", "starting_structure": "a calculated one from the Alexandria database"}, "values": {"filled_shells": {"Zr 4d": {"electrons_per_atom": 3.1, "centre_eV": -2.72, "lower_mark_eV": -5.2, "upper_mark_eV": -0.5}, "Nb 4d": {"electrons_per_atom": 4.4, "centre_eV": -2.41, "lower_mark_eV": -4.9, "upper_mark_eV": -0.3}, "Co 3d": {"electrons_per_atom": 7.7, "centre_eV": -2.81, "lower_mark_eV": -4.7, "upper_mark_eV": -0.9}}, "states_at_the_fermi_level_per_eV_per_atom": 1.13, "mean_states_per_eV_per_atom_in_ranges_from_the_fermi_level": {"−1.5 to 0 eV": 0.93, "−0.3 to 0 eV": 1.22, "0 to 0.3 eV": 1.18, "0 to 1.5 eV": 1.13}, "shares_at_the_fermi_level_percent": {"Co 3d": 70, "Nb 4d": 16, "Zr 4d": 5, "the rest": 8}, "states_at_the_fermi_level_per_eV_per_atom_of_its_element": {"Zr 4d": 0.74, "Nb 4d": 1.07, "Co 3d": 1.06}}, "ground_state": {"method": "r²SCAN", "program": "our DFT code", "energy_above_hull_meV_per_atom": 47, "magnetic_order": "ferromagnetic"}, "notes_on_the_results": {"notes": ["Within 1.5 eV of the Fermi level the density of states, per eV and atom and averaged over about 0.1 eV, is highest (1.36) at +0.50 eV. Within 1.5 eV of the Fermi level it is lowest (0.61) at −0.75 eV."]}, "run_times": {"this_property": ["Our DFT code, r²SCAN single point with density of states (12 atoms, 9×9×9 k-mesh, 16×16×16 k-mesh for the density of states, spin-polarised): 2.3 min on 16 vCPUs (Intel Xeon)."]}}